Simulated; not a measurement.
{"formula": "Ru5Al4Sn", "space_group": "P4/mmm", "property": "electric field gradients and quadrupole couplings", "method": {"name": "r²SCAN", "program": "dft", "known_error": "In our tests on 74 crystals, 83 quadrupole couplings of various elements lay typically 10% from the measured ones, and within 25% four times in five, though small ones can be far off."}, "notes": ["The gradients are for atoms at rest. Vzz is the tensor's principal value of largest size. A coupling is the size of eQVzz/h, for the isotope's tabulated quadrupole moment Q (Stone, IAEA, INDC(NDS)-0833, 2021). A site's number counts its element's sites in the structure's order.", "Spin–orbit coupling is left out, which can move the gradients at and beside Sn. In our tests it moved some heavy elements' by next to nothing, and Bi's in Bi₂Se₃ by over half."], "caution": "Some of these results are doubtful; see the notes after them.", "values": {"sites": {"Ru1": {"Vzz_1e21_V_per_m2": -1.4, "asymmetry": 0.0, "isotope": "101Ru", "quadrupole_coupling_size_MHz": 15.6, "highest_NQR_line_MHz": 4.68}, "Ru2": {"Vzz_1e21_V_per_m2": -1.07, "asymmetry": 0.0, "isotope": "101Ru", "quadrupole_coupling_size_MHz": 11.9, "highest_NQR_line_MHz": 3.57}, "Ru3": {"Vzz_1e21_V_per_m2": 2.32, "asymmetry": 0.0, "isotope": "101Ru", "quadrupole_coupling_size_MHz": 25.8, "highest_NQR_line_MHz": 7.74}, "Al1": {"Vzz_1e21_V_per_m2": -0.02}, "Al2": {"Vzz_1e21_V_per_m2": 0.13, "asymmetry": 0.0, "Vzz_axis": "along c", "isotope": "27Al", "quadrupole_coupling_size_MHz": 0.444, "highest_NQR_line_MHz": 0.133}, "Sn": {"Vzz_1e21_V_per_m2": -2.28, "asymmetry": 0.0}}}, "structure": {"cell": {"a": 3.032, "c": 15.09}, "sites": [["Ru", "1a", 0, 0, 0], ["Ru", "2g", 0, 0, 0.1946], ["Ru", "2g", 0, 0, 0.3912], ["Al", "2h", 0.5, 0.5, 0.0973], ["Al", "2h", 0.5, 0.5, 0.2906], ["Sn", "1d", 0.5, 0.5, 0.5]], "relaxed_in": "r²SCAN", "starting_structure": "a calculated one from the Alexandria database"}, "ground_state": {"method": "r²SCAN", "program": "dft", "energy_above_hull_meV_per_atom": 22, "magnetic_order": "none"}, "notes_on_the_results": {"notes": ["At Al1, a coarser mesh of k-points changes the gradient by 61%.", "By Löwdin's projections, Al1's p orbital along the axis of Vzz holds 0.71 electrons, and the two across it 0.71 each on average; Al2's p orbital along the axis of Vzz holds 0.71 electrons, and the two across it 0.71 each on average. These counts move charge from anions to cations, so they compare only between sites with like neighbours, and to about 0.03 electron. In our tests an imbalance of under 0.2 electron followed the gradient poorly.", "At Ru1, Ru2, Ru3 and Sn, a coarser mesh of k-points may change the gradient by up to a quarter, or by 0.04 × 10²¹ V/m² where it is small.", "At Al1 the asymmetry comes out as 0.00, with Vzz along c, and 27Al's coupling and highest NQR line as 0.07 and 0.021 MHz. Only Vzz is given as a value, and it shows only that the gradient is near zero, since in a metal so small a one may be mostly the k-mesh's noise."]}, "run_times": {"this_property": ["r²SCAN single point with electric field gradients (10 atoms, 2,888 k-points): 14 s on 16 vCPUs (AMD EPYC).", "r²SCAN single point with electric field gradients (10 atoms, 1,350 k-points): 26 s on 4 vCPUs (AMD EPYC).", "r²SCAN single point (10 atoms, 676 k-points): 20 s on 4 vCPUs (AMD EPYC).", "Together these used 6.8 vCPU-minutes."]}}